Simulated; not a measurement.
{"formula": "V2Pt9Au", "space_group": "P4/mmm", "property": "altermagnetism and spin splitting", "method": {"name": "r²SCAN", "program": "dft", "known_error": "Its classing of a given order agreed with a second analysis for all 137 antiferromagnets in our tests, so it is as sure as the calculated order and structure."}, "notes": ["The values leave out spin–orbit coupling.", "The remaining notes are on the crystal's structure and ground state.", "r²SCAN can give a metal moments that are too large, or that the real one lacks, and can choose the wrong order."], "values": {"is_altermagnet": false, "largest_spin_moment_within_a_sphere_μB": 1.39}, "structure": {"cell": {"a": 3.904, "c": 11.903}, "sites": [["V", "2g", 0, 0, 0.3293], ["Pt", "1c", 0.5, 0.5, 0], ["Pt", "2e", 0, 0.5, 0.5], ["Pt", "2h", 0.5, 0.5, 0.339], ["Pt", "4i", 0, 0.5, 0.1779], ["Au", "1a", 0, 0, 0]], "relaxed_in": "r²SCAN", "starting_structure": "a calculated one from the Alexandria database"}, "ground_state": {"method": "r²SCAN", "program": "dft", "energy_above_hull_meV_per_atom": 9, "magnetic_order": "antiferromagnetic"}, "notes_on_the_results": {"notes": ["In the calculated order, spins are parallel out to 3.90 Å, and opposed in all of the V–V pairs at 4.06 Å and in none at 5.52 Å. The real crystal's pattern can be another.", "It isn't an altermagnet, since an inversion takes one spin's atoms to the other's, which makes the two spins' bands the same at every k-point. None of the orders that were searched is one."]}}